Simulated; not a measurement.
{"formula": "TiFe6Ga", "space_group": "Cmmm", "property": "electric field gradients and quadrupole couplings", "method": {"name": "r²SCAN", "program": "dft", "known_error": "In our tests on 74 crystals, none a known magnet or with a U, 83 quadrupole couplings lay typically 10% from the measured ones, but small ones can be far off, and in four salts with nearly degenerate d orbitals Fe's Mössbauer splittings were mostly 1.6 to 3 times too large."}, "notes": ["The gradients are for atoms at rest. Vzz is the tensor's principal value of largest size. A coupling is the size of eQVzz/h, for the isotope's tabulated quadrupole moment Q (Stone, IAEA, INDC(NDS)-0833, 2021). A site's number counts its element's sites in the structure's order.", "At Ti, Fe1, Fe2 and Fe3, a coarser mesh of k-points may change the gradient by up to a quarter, or by 0.04 × 10²¹ V/m² where it is small.", "The gradients are those of the magnetic state, whose order, uneven filling of the orbitals or slight distortion can give a site a gradient or an asymmetry that the structure's symmetry forbids. Where it makes a site's atoms differ, the largest is given. An NQR line leaves out the hyperfine field of that order, which would split it.", "The remaining notes are on the crystal's structure and ground state.", "r²SCAN puts the magnetic metals Cr, Fe and Co too low in energy beside many of their compounds, so one that has been made can seem unstable, most of all where that element is among its competing phases.", "r²SCAN can give a metal moments that are too large, or that the real one lacks, and can choose the wrong order."], "caution": "Some of these results are doubtful; see the notes after them.", "values": {"sites": {"Ti": {"Vzz_1e21_V_per_m2": 3.1, "asymmetry": 0.26, "isotope": "49Ti", "quadrupole_coupling_size_MHz": 18.5, "highest_NQR_line_MHz": 3.94}, "Fe1": {"Vzz_1e21_V_per_m2": 4.25, "asymmetry": 0.86}, "Fe2": {"Vzz_1e21_V_per_m2": -4.06, "asymmetry": 0.96}, "Fe3": {"Vzz_1e21_V_per_m2": -2.39, "asymmetry": 0.04}, "Ga": {"Vzz_1e21_V_per_m2": 1.27, "asymmetry": 0.29, "Vzz_axis": "along c", "isotope": "69Ga", "quadrupole_coupling_size_MHz": 5.25, "highest_NQR_line_MHz": 2.66}}}, "structure": {"cell": {"a": 5.908, "b": 8.187, "c": 4.1}, "sites": [["Ti", "2a", 0, 0, 0], ["Fe", "4e", 0.25, 0.25, 0], ["Fe", "4h", 0.2478, 0, 0.5], ["Fe", "4j", 0, 0.2543, 0.5], ["Ga", "2b", 0.5, 0, 0]], "relaxed_in": "r²SCAN", "starting_structure": "a calculated one from the Alexandria database"}, "ground_state": {"method": "r²SCAN", "program": "dft", "energy_above_hull_meV_per_atom": 33, "magnetic_order": "ferrimagnetic"}, "notes_on_the_results": {"notes": ["By Löwdin's projections, Ga's p orbital along the axis of Vzz holds 1.01 electrons, and the two across it 1.02 each on average. These counts move charge from anions to cations, so they compare only between sites with like neighbours, and to about 0.03 electron. In our tests an imbalance of under 0.2 electron followed the gradient poorly.", "Where the asymmetry is near 1, Vzz's sign and axis say little."]}, "run_times": {"this_property": ["r²SCAN single point with electric field gradients, 2 runs (8 atoms, spin-polarised): 55 s (1,936 k-points) and 65 s (3,920 k-points) on 16 vCPUs (AMD EPYC).", "r²SCAN single point (8 atoms, 864 k-points, spin-polarised): 42 s on 16 vCPUs (Intel Xeon).", "Together these used 43 vCPU-minutes."]}}